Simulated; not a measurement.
{"series": "on α-cristobalite SiO₂(101) with 4.9 single silanols per nm²: first FeCp₂ binds at O–H and loses Cp as CpH; and in this step H₂O replaces the grafted group's Cp with OH, releasing CpH, with or without a helper, whose own adsorption counts in energies from the gas", "what_changes": "the helping molecule", "about": "These values are gathered from the members' own records, and the series may have further members that aren't given here. A pair of members is compared in the methods that have both. The methods disagree on it if two put it in opposite orders, each by more than any stated margin, and it's otherwise too close to tell if one is within that margin. Signs are counted likewise. A percentage is null where the mean size is within the margin. Agreement between methods doesn't show that they're right.", "quantities": [{"quantity": "the barrier from the lowest earlier minimum on the surface to the saddle, in eV", "methods_and_checks": ["Plane-wave PAW DFT on slabs in the DFT code, with no zero-point terms. A learned potential proposed the structures, r²SCAN+rVV10 converged them, and any other method is a single point on those. This sort of step missed our check against measurements. Against 4 measured apparent activation energies, of silanes with silica's OH and of water with Al–CH₃, with zero-point terms added, r²SCAN+rVV10 was off by 0.27 eV on average (31% of their mean size), and too low in 2. On the same structures the error was 0.26 eV (30%) in HSE06-D3(BJ), 0.28 eV (33%) in rev-vdW-DF2, 0.48 eV (56%) in RPBE. Of 5 differences over 0.3 eV between those cases, r²SCAN+rVV10 had the right sign in 3, and was off by 0.45 eV (55%) on average. One reference was measured in supercritical CO₂, and one is our slope through two measured rates. No barrier of a metal precursor, or on a nitride, was checked. As a rough test of energies, one molecule's ligand exchanges in r²SCAN+rVV10 released this share of a whole cycle's measured heat, which includes the film's condensation: 72% for Al₂O₃. RPBE has no dispersion term, so can put a state that dispersion binds, as it does a large adsorbed molecule, far too high. The methods' agreement is therefore also counted without it."], "members": [{"member": "none", "note": "Its own record lists a doubt. Its barrier is out of a deeper well, in which a bond has already changed.", "r²SCAN+rVV10": 0.79, "HSE06-D3(BJ)": 0.76, "rev-vdW-DF2": 0.73, "RPBE": 0.82, "ωB97M-V": 0.84}, {"member": "one H₂O from the gas, which passes the proton on", "r²SCAN+rVV10": 1.2, "HSE06-D3(BJ)": 1.27, "rev-vdW-DF2": 1.0, "RPBE": 0.91, "ωB97M-V": 1.55}], "agreement": {"margin": 0.03, "all methods but RPBE": {"on_each_member's_sign": {"agree": 2, "disagree": 0}, "on_each_pair's_order": {"agree": 1, "disagree": 0}}, "all methods": {"on_each_member's_sign": {"agree": 2, "disagree": 0}, "on_each_pair's_order": {"agree": 1, "disagree": 0}}, "HSE06-D3(BJ) against r²SCAN+rVV10": {"on_each_member's_sign": {"agree": 2, "disagree": 0}, "on_each_pair's_order": {"agree": 1, "disagree": 0}, "mean_difference": 0.02, "mean_absolute_difference_as_percent_of_the_mean_size": 5.0, "mean_absolute_difference_in_changes_between_members_as_percent_of_their_mean_size": 24.4}, "rev-vdW-DF2 against r²SCAN+rVV10": {"on_each_member's_sign": {"agree": 2, "disagree": 0}, "on_each_pair's_order": {"agree": 1, "disagree": 0}, "mean_difference": -0.13, "mean_absolute_difference_as_percent_of_the_mean_size": 13.1, "mean_absolute_difference_in_changes_between_members_as_percent_of_their_mean_size": 34.1}, "ωB97M-V against r²SCAN+rVV10": {"on_each_member's_sign": {"agree": 2, "disagree": 0}, "on_each_pair's_order": {"agree": 1, "disagree": 0}, "mean_difference": 0.2, "mean_absolute_difference_as_percent_of_the_mean_size": 20.1, "mean_absolute_difference_in_changes_between_members_as_percent_of_their_mean_size": 73.2}, "RPBE against r²SCAN+rVV10": {"on_each_member's_sign": {"agree": 2, "disagree": 0}, "on_each_pair's_order": {"agree": 1, "disagree": 0}, "mean_difference": -0.13, "mean_absolute_difference_as_percent_of_the_mean_size": 16.1, "mean_absolute_difference_in_changes_between_members_as_percent_of_their_mean_size": 78.0}}}, {"quantity": "the largest rise on the whole way from the reactants to the products, any desorption included, in eV", "methods_and_checks": ["Plane-wave PAW DFT on slabs in the DFT code, with no zero-point terms. A learned potential proposed the structures, r²SCAN+rVV10 converged them, and any other method is a single point on those. This sort of step missed our check against measurements. Against 4 measured apparent activation energies, of silanes with silica's OH and of water with Al–CH₃, with zero-point terms added, r²SCAN+rVV10 was off by 0.27 eV on average (31% of their mean size), and too low in 2. On the same structures the error was 0.26 eV (30%) in HSE06-D3(BJ), 0.28 eV (33%) in rev-vdW-DF2, 0.48 eV (56%) in RPBE. Of 5 differences over 0.3 eV between those cases, r²SCAN+rVV10 had the right sign in 3, and was off by 0.45 eV (55%) on average. One reference was measured in supercritical CO₂, and one is our slope through two measured rates. No barrier of a metal precursor, or on a nitride, was checked. As a rough test of energies, one molecule's ligand exchanges in r²SCAN+rVV10 released this share of a whole cycle's measured heat, which includes the film's condensation: 72% for Al₂O₃. RPBE has no dispersion term, so can put a state that dispersion binds, as it does a large adsorbed molecule, far too high. The methods' agreement is therefore also counted without it."], "members": [{"member": "none", "note": "Its own record lists a doubt. Its barrier is out of a deeper well, in which a bond has already changed.", "r²SCAN+rVV10": 1.79, "HSE06-D3(BJ)": 1.51, "rev-vdW-DF2": 1.59, "RPBE": 0.93, "ωB97M-V": 1.42}, {"member": "one H₂O from the gas, which passes the proton on", "r²SCAN+rVV10": 2.01, "HSE06-D3(BJ)": 1.71, "rev-vdW-DF2": 1.86, "RPBE": 1.17, "ωB97M-V": 1.7}], "agreement": {"margin": 0.03, "all methods but RPBE": {"on_each_member's_sign": {"agree": 2, "disagree": 0}, "on_each_pair's_order": {"agree": 1, "disagree": 0}}, "all methods": {"on_each_member's_sign": {"agree": 2, "disagree": 0}, "on_each_pair's_order": {"agree": 1, "disagree": 0}}, "HSE06-D3(BJ) against r²SCAN+rVV10": {"on_each_member's_sign": {"agree": 2, "disagree": 0}, "on_each_pair's_order": {"agree": 1, "disagree": 0}, "mean_difference": -0.29, "mean_absolute_difference_as_percent_of_the_mean_size": 15.3, "mean_absolute_difference_in_changes_between_members_as_percent_of_their_mean_size": 9.1}, "rev-vdW-DF2 against r²SCAN+rVV10": {"on_each_member's_sign": {"agree": 2, "disagree": 0}, "on_each_pair's_order": {"agree": 1, "disagree": 0}, "mean_difference": -0.175, "mean_absolute_difference_as_percent_of_the_mean_size": 9.2, "mean_absolute_difference_in_changes_between_members_as_percent_of_their_mean_size": 22.7}, "ωB97M-V against r²SCAN+rVV10": {"on_each_member's_sign": {"agree": 2, "disagree": 0}, "on_each_pair's_order": {"agree": 1, "disagree": 0}, "mean_difference": -0.34, "mean_absolute_difference_as_percent_of_the_mean_size": 17.9, "mean_absolute_difference_in_changes_between_members_as_percent_of_their_mean_size": 27.3}, "RPBE against r²SCAN+rVV10": {"on_each_member's_sign": {"agree": 2, "disagree": 0}, "on_each_pair's_order": {"agree": 1, "disagree": 0}, "mean_difference": -0.85, "mean_absolute_difference_as_percent_of_the_mean_size": 44.7, "mean_absolute_difference_in_changes_between_members_as_percent_of_their_mean_size": 9.1}}}, {"quantity": "the saddle's energy from the gas, in eV", "methods_and_checks": ["Plane-wave PAW DFT on slabs in the DFT code, with no zero-point terms. A learned potential proposed the structures, r²SCAN+rVV10 converged them, and any other method is a single point on those. This sort of step missed our check against measurements. Against 4 measured apparent activation energies, of silanes with silica's OH and of water with Al–CH₃, with zero-point terms added, r²SCAN+rVV10 was off by 0.27 eV on average (31% of their mean size), and too low in 2. On the same structures the error was 0.26 eV (30%) in HSE06-D3(BJ), 0.28 eV (33%) in rev-vdW-DF2, 0.48 eV (56%) in RPBE. Of 5 differences over 0.3 eV between those cases, r²SCAN+rVV10 had the right sign in 3, and was off by 0.45 eV (55%) on average. One reference was measured in supercritical CO₂, and one is our slope through two measured rates. No barrier of a metal precursor, or on a nitride, was checked. As a rough test of energies, one molecule's ligand exchanges in r²SCAN+rVV10 released this share of a whole cycle's measured heat, which includes the film's condensation: 72% for Al₂O₃. RPBE has no dispersion term, so can put a state that dispersion binds, as it does a large adsorbed molecule, far too high. The methods' agreement is therefore also counted without it."], "members": [{"member": "none", "note": "Its own record lists a doubt. Its barrier is out of a deeper well, in which a bond has already changed.", "r²SCAN+rVV10": -0.24, "HSE06-D3(BJ)": -0.17, "rev-vdW-DF2": -0.13, "RPBE": 0.37, "ωB97M-V": -0.03}, {"member": "one H₂O from the gas, which passes the proton on", "r²SCAN+rVV10": -0.36, "HSE06-D3(BJ)": -0.22, "rev-vdW-DF2": -0.33, "RPBE": 0.31, "ωB97M-V": 0.04}], "agreement": {"margin": 0.03, "all methods but RPBE": {"on_each_member's_sign": {"agree": 0, "disagree": 1, "too_close_to_tell": 1}, "on_each_pair's_order": {"agree": 0, "disagree": 1}}, "all methods": {"on_each_member's_sign": {"agree": 0, "disagree": 2}, "on_each_pair's_order": {"agree": 0, "disagree": 1}}, "HSE06-D3(BJ) against r²SCAN+rVV10": {"on_each_member's_sign": {"agree": 2, "disagree": 0}, "on_each_pair's_order": {"agree": 1, "disagree": 0}, "mean_difference": 0.105, "mean_absolute_difference_as_percent_of_the_mean_size": 35.0, "mean_absolute_difference_in_changes_between_members_as_percent_of_their_mean_size": 58.3}, "rev-vdW-DF2 against r²SCAN+rVV10": {"on_each_member's_sign": {"agree": 2, "disagree": 0}, "on_each_pair's_order": {"agree": 1, "disagree": 0}, "mean_difference": 0.07, "mean_absolute_difference_as_percent_of_the_mean_size": 23.3, "mean_absolute_difference_in_changes_between_members_as_percent_of_their_mean_size": 66.7}, "ωB97M-V against r²SCAN+rVV10": {"on_each_member's_sign": {"agree": 0, "disagree": 1, "too_close_to_tell": 1}, "on_each_pair's_order": {"agree": 0, "disagree": 1}, "mean_difference": 0.305, "mean_absolute_difference_as_percent_of_the_mean_size": 101.7, "mean_absolute_difference_in_changes_between_members_as_percent_of_their_mean_size": 158.3}, "RPBE against r²SCAN+rVV10": {"on_each_member's_sign": {"agree": 0, "disagree": 2}, "on_each_pair's_order": {"agree": 1, "disagree": 0}, "mean_difference": 0.64, "mean_absolute_difference_as_percent_of_the_mean_size": 213.3, "mean_absolute_difference_in_changes_between_members_as_percent_of_their_mean_size": 50.0}}}, {"quantity": "the adsorption energy, in eV", "methods_and_checks": ["Plane-wave PAW DFT on slabs in the DFT code, with no zero-point terms. A learned potential proposed the structures, r²SCAN+rVV10 converged them, and any other method is a single point on those. This sort of step missed our check against measurements. Against 4 measured apparent activation energies, of silanes with silica's OH and of water with Al–CH₃, with zero-point terms added, r²SCAN+rVV10 was off by 0.27 eV on average (31% of their mean size), and too low in 2. On the same structures the error was 0.26 eV (30%) in HSE06-D3(BJ), 0.28 eV (33%) in rev-vdW-DF2, 0.48 eV (56%) in RPBE. Of 5 differences over 0.3 eV between those cases, r²SCAN+rVV10 had the right sign in 3, and was off by 0.45 eV (55%) on average. One reference was measured in supercritical CO₂, and one is our slope through two measured rates. No barrier of a metal precursor, or on a nitride, was checked. As a rough test of energies, one molecule's ligand exchanges in r²SCAN+rVV10 released this share of a whole cycle's measured heat, which includes the film's condensation: 72% for Al₂O₃. RPBE has no dispersion term, so can put a state that dispersion binds, as it does a large adsorbed molecule, far too high. The methods' agreement is therefore also counted without it."], "members": [{"member": "none", "note": "Its own record lists a doubt. Its barrier is out of a deeper well, in which a bond has already changed.", "r²SCAN+rVV10": -0.85, "HSE06-D3(BJ)": -0.84, "rev-vdW-DF2": -0.76, "RPBE": -0.45, "ωB97M-V": -0.78}, {"member": "one H₂O from the gas, which passes the proton on", "r²SCAN+rVV10": -1.56, "HSE06-D3(BJ)": -1.48, "rev-vdW-DF2": -1.34, "RPBE": -0.6, "ωB97M-V": -1.51}], "agreement": {"margin": 0.03, "all methods but RPBE": {"on_each_member's_sign": {"agree": 2, "disagree": 0}, "on_each_pair's_order": {"agree": 1, "disagree": 0}}, "all methods": {"on_each_member's_sign": {"agree": 2, "disagree": 0}, "on_each_pair's_order": {"agree": 1, "disagree": 0}}, "HSE06-D3(BJ) against r²SCAN+rVV10": {"on_each_member's_sign": {"agree": 2, "disagree": 0}, "on_each_pair's_order": {"agree": 1, "disagree": 0}, "mean_difference": 0.045, "mean_absolute_difference_as_percent_of_the_mean_size": 3.7, "mean_absolute_difference_in_changes_between_members_as_percent_of_their_mean_size": 9.9}, "rev-vdW-DF2 against r²SCAN+rVV10": {"on_each_member's_sign": {"agree": 2, "disagree": 0}, "on_each_pair's_order": {"agree": 1, "disagree": 0}, "mean_difference": 0.155, "mean_absolute_difference_as_percent_of_the_mean_size": 12.9, "mean_absolute_difference_in_changes_between_members_as_percent_of_their_mean_size": 18.3}, "ωB97M-V against r²SCAN+rVV10": {"on_each_member's_sign": {"agree": 2, "disagree": 0}, "on_each_pair's_order": {"agree": 1, "disagree": 0}, "mean_difference": 0.06, "mean_absolute_difference_as_percent_of_the_mean_size": 5.0, "mean_absolute_difference_in_changes_between_members_as_percent_of_their_mean_size": 2.8}, "RPBE against r²SCAN+rVV10": {"on_each_member's_sign": {"agree": 2, "disagree": 0}, "on_each_pair's_order": {"agree": 1, "disagree": 0}, "mean_difference": 0.68, "mean_absolute_difference_as_percent_of_the_mean_size": 56.4, "mean_absolute_difference_in_changes_between_members_as_percent_of_their_mean_size": 78.9}}}, {"quantity": "the reaction energy, in eV", "methods_and_checks": ["Plane-wave PAW DFT on slabs in the DFT code, with no zero-point terms. A learned potential proposed the structures, r²SCAN+rVV10 converged them, and any other method is a single point on those. This sort of step missed our check against measurements. Against 4 measured apparent activation energies, of silanes with silica's OH and of water with Al–CH₃, with zero-point terms added, r²SCAN+rVV10 was off by 0.27 eV on average (31% of their mean size), and too low in 2. On the same structures the error was 0.26 eV (30%) in HSE06-D3(BJ), 0.28 eV (33%) in rev-vdW-DF2, 0.48 eV (56%) in RPBE. Of 5 differences over 0.3 eV between those cases, r²SCAN+rVV10 had the right sign in 3, and was off by 0.45 eV (55%) on average. One reference was measured in supercritical CO₂, and one is our slope through two measured rates. No barrier of a metal precursor, or on a nitride, was checked. As a rough test of energies, one molecule's ligand exchanges in r²SCAN+rVV10 released this share of a whole cycle's measured heat, which includes the film's condensation: 72% for Al₂O₃. RPBE has no dispersion term, so can put a state that dispersion binds, as it does a large adsorbed molecule, far too high. The methods' agreement is therefore also counted without it."], "members": [{"member": "none", "note": "Its own record lists a doubt. Its barrier is out of a deeper well, in which a bond has already changed.", "r²SCAN+rVV10": 0.21, "HSE06-D3(BJ)": 0.15, "rev-vdW-DF2": 0.19, "RPBE": -0.03, "ωB97M-V": 0.14}, {"member": "one H₂O from the gas, which passes the proton on", "r²SCAN+rVV10": 0.21, "HSE06-D3(BJ)": 0.15, "rev-vdW-DF2": 0.19, "RPBE": -0.02, "ωB97M-V": 0.14}], "agreement": {"margin": 0.03, "all methods but RPBE": {"on_each_member's_sign": {"agree": 2, "disagree": 0}, "on_each_pair's_order": {"agree": 0, "disagree": 0, "too_close_to_tell": 1}}, "all methods": {"on_each_member's_sign": {"agree": 0, "disagree": 0, "too_close_to_tell": 2}, "on_each_pair's_order": {"agree": 0, "disagree": 0, "too_close_to_tell": 1}}, "HSE06-D3(BJ) against r²SCAN+rVV10": {"on_each_member's_sign": {"agree": 2, "disagree": 0}, "on_each_pair's_order": {"agree": 0, "disagree": 0, "too_close_to_tell": 1}, "mean_difference": -0.06, "mean_absolute_difference_as_percent_of_the_mean_size": 28.6, "mean_absolute_difference_in_changes_between_members_as_percent_of_their_mean_size": null}, "rev-vdW-DF2 against r²SCAN+rVV10": {"on_each_member's_sign": {"agree": 2, "disagree": 0}, "on_each_pair's_order": {"agree": 0, "disagree": 0, "too_close_to_tell": 1}, "mean_difference": -0.02, "mean_absolute_difference_as_percent_of_the_mean_size": 9.5, "mean_absolute_difference_in_changes_between_members_as_percent_of_their_mean_size": null}, "ωB97M-V against r²SCAN+rVV10": {"on_each_member's_sign": {"agree": 2, "disagree": 0}, "on_each_pair's_order": {"agree": 0, "disagree": 0, "too_close_to_tell": 1}, "mean_difference": -0.07, "mean_absolute_difference_as_percent_of_the_mean_size": 33.3, "mean_absolute_difference_in_changes_between_members_as_percent_of_their_mean_size": null}, "RPBE against r²SCAN+rVV10": {"on_each_member's_sign": {"agree": 0, "disagree": 0, "too_close_to_tell": 2}, "on_each_pair's_order": {"agree": 0, "disagree": 0, "too_close_to_tell": 1}, "mean_difference": -0.235, "mean_absolute_difference_as_percent_of_the_mean_size": 111.9, "mean_absolute_difference_in_changes_between_members_as_percent_of_their_mean_size": null}}}]}